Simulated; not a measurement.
{"formula": "LiVCl3", "space_group": "C2/m", "property": "relaxed structure and formation energy", "method": {"name": "r²SCAN+U (U = 1 eV on V)", "program": "dft", "known_error": "On oxides and halides with a U in our tests, it missed measured formation enthalpies by 0.03 eV per atom and volumes by 1% on average. Its competing phases and elements may have used any of our builds. Put on one zero, their energies agreed within 0.13 meV per atom in nine of ten, but about one magnetic run in fifty ended in another state."}, "notes": ["A learned potential took the relaxation's first steps, and DFT finished it. No distortion of lower symmetry was looked for, except any that an order of spins or orbitals brings, so the crystal may be unstable against one.", "The hull is built from a list of measured and predicted phases of these elements, in the same method. Most of those were relaxed by a learned potential and then loosely by DFT, which in a few left the potential's cell as it was.", "The energies of the metals with a U, and of O₂, F₂ and Cl₂, each have a shift that is fitted to measured formation enthalpies.", "A label such as Cl1 counts that element's sites, in the structure's order.", "The formation energy is relative to bcc Li, V's fitted energy and Cl₂'s fitted energy.", "In our tests on five chlorides and bromides, the gap in r²SCAN with a U was up to 1.5 eV too narrow.", "r²SCAN+U can choose the wrong magnetic order, or give one to a crystal that really has none."], "values": {"formation_energy_eV_per_atom": -1.771, "energy_above_hull_meV_per_atom": 23, "band_gap_eV": 3.34, "gap_is_direct": false, "least_direct_gap_eV": 3.37, "density_g_per_cm3": 2.57, "volume_Å3_per_atom": 21.22, "magnetic_order": "antiferromagnetic", "kind_of_order_is_decided_in_this_method": true, "net_moment_μB_per_formula_unit": 0.0, "dimensions_of_bonding": 3, "is_polar": false, "nearest_neighbours_Å": {"Li–Cl": 2.32, "V–Cl": 2.48}, "neighbours": {"Li": "4 Cl (2 at 2.32, 1 at 2.41 and 1 at 2.48 Å) [LiCl₄ tetrahedron, angles 97 to 113°]", "V": "6 Cl (2 at 2.48, 2 at 2.50 and 2 at 2.55 Å) [VCl₆ octahedron, angles 85 to 93°]", "Cl1": "2 Li at 2.41 and 2.48 Å and 2 V at 2.55 Å", "Cl2": "1 Li at 2.32 Å and 2 V at 2.48 and 2.50 Å"}, "shortest_distances_of_other_pairs_Å": {"Li–Li": 3.24, "V–V": 3.68}, "lowest_mixture_of_other_formulas": [{"formula": "VCl2", "space_group": "P-3m1", "share_of_atoms": 0.5, "formation_energy_eV_per_atom": -1.615, "structure_is_from": "the Materials Project"}, {"formula": "Li6VCl8", "space_group": "Fm-3m", "share_of_atoms": 0.5, "formation_energy_eV_per_atom": -1.971, "structure_is_from": "the Materials Project"}], "energy_above_that_mixture_meV_per_atom": 23}, "structure": {"cell": {"a": 6.422, "b": 11.018, "c": 6.511, "beta": 112.88}, "sites": [["Li", "4i", 0.1458, 0, 0.3456], ["V", "4g", 0, 0.3312, 0], ["Cl", "4i", 0.2579, 0, 0.7552], ["Cl", "8j", 0.2305, 0.3238, 0.7675]], "relaxed_in": "r²SCAN+U (U = 1 eV on V)", "before_relaxation": {"source": "a calculated one from the Alexandria database", "space_group": "C2/m", "cell": {"a": 6.465, "b": 11.066, "c": 6.534, "beta": 113.4}, "sites": [["Li", "4i", 0.145, 0, 0.3419], ["V", "4g", 0, 0.3313, 0], ["Cl", "4i", 0.2615, 0, 0.7572], ["Cl", "8j", 0.2296, 0.3222, 0.7729]]}}, "notes_on_the_results": {"notes": ["Through its 4 Cl, Li shares an edge with 1 Li, and corners with 8 V. Through its 6 Cl, V shares edges with 3 V, and corners with 8 Li.", "Another structure of this formula, one built by analogy with a form of KVCl₃, in space group P6_3/mmc, lies 233 meV per atom above the crystal.", "Occupations of the d shells' natural orbitals, out of 1 for each spin, with U = 1 eV on V: V, majority 0.99 × 3, 0.16, 0.15 and minority 0.13, 0.12, 0.03 × 3.", "The band gap is indirect, from a point near k = (0.46, 0.06, −0.57) to a point near k = (0.29, 0.54, 0.21). The least direct gap lies at the zone-boundary point k = (0.5, 0.5, 0). Here k is in the reciprocal axes of the conventional cell."]}, "run_times": {"relaxation_and_ground_state": ["The learned potential PET-OMat, first guess at the structure, which DFT may not use (10 atoms): 8 s on 4 vCPUs (AMD EPYC).", "r²SCAN+U single point, 14 runs: from 9 s (10 atoms, 48 k-points, light settings) to 28 s (20 atoms, 24 k-points, spin-polarised, light settings) on 4 vCPUs (Intel Xeon), summing to 3.7 min.", "r²SCAN+U single point, 6 runs (spin-polarised): from 4 s (20 atoms, 24 k-points, light settings) to 22 s (10 atoms, 192 k-points) on 16 vCPUs, summing to 56 s.", "r²SCAN+U relaxation, 2 runs (10 atoms, spin-polarised): 11 s (60 k-points, 5 steps) and 18 s (48 k-points, 4 steps) on 16 vCPUs (Intel Xeon).", "r²SCAN+U single point with band energies, 2 runs (10 atoms, 192 k-points, spin-polarised): 22 s (bands at 84 k-points) and 30 s (bands at 39 k-points) on 16 vCPUs (Intel Xeon).", "Together these used 52 vCPU-minutes."]}}